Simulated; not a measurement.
{"formula": "Sr8Au3In4N5", "space_group": "Immm", "property": "optical response and colour of a metal", "method": {"name": "r²SCAN", "program": "dft", "known_error": "In our tests on 21 metals, its reflectance near 633 nm missed the measured one by 4 percentage points in the median, but by 19 to 28 in copper, TiN and AuAl₂, and in an earlier test by 38 in VN."}, "notes": ["The spectrum is that of independent particles, without local fields or spin–orbit coupling. The free electrons' damping isn't calculated, but taken as 0.1 eV. The transitions between bands are smeared by 0.1 eV, and their lifetimes, which would smooth peaks and dips, are left out.", "A reflectance is a flat surface's at normal incidence, and the colour is that of its mirror reflection in daylight. They and ε are means over polarisations. The film is free-standing and has that mean ε, and the sunlight is AM1.5G. The sphere is far smaller than the wavelength, and a value for a range is a mean over photon energy. The dip is the lowest clear local minimum from 390 to 750 nm, and its place is only rough.", "The lowest plasmon is taken as the first energy at which ε₁ rises through zero with an ε₂ under 2, or under 5 if that zero is sharp."], "caution": "Some of these results are doubtful; see the notes after them.", "structure": {"cell": {"a": 3.939, "b": 12.773, "c": 18.866}, "sites": [["Sr", "8l", 0, 0.3443, 0.4021], ["Sr", "8l", 0, 0.3511, 0.2117], ["Au", "2a", 0, 0, 0], ["Au", "4i", 0, 0, 0.1905], ["In", "4g", 0, 0.3544, 0], ["In", "4i", 0, 0, 0.417], ["N", "2b", 0, 0.5, 0.5], ["N", "8l", 0, 0.1628, 0.1929]], "relaxed_in": "r²SCAN", "starting_structure": "a calculated one from the Open Quantum Materials Database"}, "values": {"unscreened_plasma_energy_of_free_electrons_eV": 2.41, "least_unscreened_plasma_energy_over_polarisations_eV": 0.46, "polarisation_of_plasmon_and_onset": "along a", "lowest_plasmon_eV": null, "interband_onset_eV": null, "reflectance_percent": {"450 nm": 43, "550 nm": 40, "633 nm": 44, "650 nm": 45}, "permittivity_at_633_nm": {"ε1": 8.9, "ε2": 13}, "dip_in_reflectance": {"wavelength_nm": 570, "reflectance_percent": 40}, "interband_ε2": {"0.5 eV": 3.0, "0.75 eV": 2.1, "1 eV": 3.5, "1.25 eV": 8.2, "1.5 eV": 12, "2 eV": 13, "3 eV": 12, "5 eV": 4.0}, "colour_CIELAB": {"L*": 70, "a*": 3, "b*": -2, "C*": 4}, "sunlight_absorbed_by_an_opaque_piece_percent": 56, "daylight_through_a_10_nm_film_percent": 33, "width_of_hyperbolic_range_eV": 0.53, "absorption_of_a_small_sphere_in_water_um2_per_um3": {"400 to 700 nm": 17, "700 to 1350 nm": 4.0}, "mean_interband_ε2_from_800_to_2500_nm": 6.0}, "ground_state": {"method": "r²SCAN", "program": "dft", "energy_above_hull_meV_per_atom": 69, "magnetic_order": "none"}, "notes_on_the_results": {"notes": ["The free electrons' plasma energy is 2.41 eV (4.1 along a, 0.8 along b and 0.5 along c). The plasmon is given for light polarised along a, where the crystal conducts best. That polarisation's ε₁ first rises through zero at 0.99 eV, but with an ε₂ of 7.1 that is too damped to count as a plasmon. That polarisation has no plasmon up to 23 eV.", "Up to 8 eV, the mean ε₂ of the transitions between bands has local peaks of 14 at 1.4 eV and 13 at 2.5 eV. For light polarised along a, the ε₂ of the transitions between bands is already over 1 at 0.3 eV, the lowest energy that is looked at, so no onset is given.", "At 633 nm, by axis, ε is −1.3 + 6.9i along a, 16 + 17i along b and 12 + 16i along c. Depending on the polarisation, it reflects 41% along a, 47% along b and 45% along c, a contrast of 6 points.", "The absorption of a small sphere of it in water has no strong, clear peak between 0.5 and 5 eV, but rises to 85 μm² per μm³ by 5 eV. The sphere's plasmon needs ε₁ near −3.5 and a small ε₂.", "From 0.3 eV, the lowest energy that is looked at, to 0.83 eV the crystal is hyperbolic: ε₁ is negative for one polarisation and positive for another, and in both larger in size than ε₂. The loss matters least at 0.54 eV, where ε is −44 + 13i along a, 14 + 3.9i along b and 11 + 2.1i along c. Its upper end is set by the negative ε₁, and just beyond it ε is −7.5 + 8.0i along a.", "Its free electrons move almost only along one direction. Such a metal often opens a gap by a Peierls distortion, which needs a larger cell or less symmetry than the relaxation allows."]}, "run_times": {"this_property": ["r²SCAN single point with independent-particle optics (20 atoms, 144 k-points, 280 bands, k·p interpolation between the k-points): 3.0 min on 16 vCPUs (Intel Xeon)."]}}